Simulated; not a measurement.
{"formula": "C14H8Se2", "space_group": "P2_1/c", "property": "electric field gradients and quadrupole couplings", "method": {"name": "r²SCAN+rVV10", "program": "dft", "known_error": "In our tests on 74 crystals, 83 quadrupole couplings of various elements lay typically 10% from the measured ones, and within 25% four times in five, though small ones can be far off."}, "notes": ["The gradients are for atoms at rest. Vzz is the tensor's principal value of largest size. A coupling is the size of eQVzz/h, for the isotope's tabulated quadrupole moment Q (Stone, IAEA, INDC(NDS)-0833, 2021). A site's number counts its element's sites in the structure's order.", "Our tests had no ²H. Where water or a CH₃, NH₃ or NH₄ group turns, a measured coupling is an average, and can be far smaller.", "The remaining notes are on the crystal's structure and ground state.", "In a crystal of molecules, the gap in r²SCAN+rVV10 was typically 35 to 45% narrower than by G₀W₀ in our tests."], "values": {"sites": {"C1": {"Vzz_1e21_V_per_m2": -1.92, "asymmetry": 0.4}, "C2": {"Vzz_1e21_V_per_m2": 1.94, "asymmetry": 0.53}, "C3": {"Vzz_1e21_V_per_m2": -2.49, "asymmetry": 0.08}, "C4": {"Vzz_1e21_V_per_m2": 2.76, "asymmetry": 0.22}, "C5": {"Vzz_1e21_V_per_m2": 2.49, "asymmetry": 0.18}, "C6": {"Vzz_1e21_V_per_m2": 2.7, "asymmetry": 0.12}, "C7": {"Vzz_1e21_V_per_m2": 2.68, "asymmetry": 0.11}, "H1": {"Vzz_1e21_V_per_m2": 2.84, "asymmetry": 0.07, "Vzz_axis": "towards a neighbouring C", "isotope": "2H", "quadrupole_coupling_size_MHz": 0.196, "highest_NQR_line_MHz": 0.151}, "H2": {"Vzz_1e21_V_per_m2": 2.9, "asymmetry": 0.07, "Vzz_axis": "towards a neighbouring C", "isotope": "2H", "quadrupole_coupling_size_MHz": 0.2, "highest_NQR_line_MHz": 0.154}, "H3": {"Vzz_1e21_V_per_m2": 2.89, "asymmetry": 0.06, "Vzz_axis": "towards a neighbouring C", "isotope": "2H", "quadrupole_coupling_size_MHz": 0.199, "highest_NQR_line_MHz": 0.153}, "H4": {"Vzz_1e21_V_per_m2": 2.89, "asymmetry": 0.07, "Vzz_axis": "towards a neighbouring C", "isotope": "2H", "quadrupole_coupling_size_MHz": 0.2, "highest_NQR_line_MHz": 0.153}, "Se": {"Vzz_1e21_V_per_m2": -43.5, "asymmetry": 0.78}}}, "structure": {"cell": {"a": 11.854, "b": 5.98, "c": 8.134, "beta": 108.32}, "sites": [["C", "4e", 0.0267, 0.0902, 0.4751], ["C", "4e", 0.1533, 0.0872, 0.523], ["C", "4e", 0.2024, 0.6068, 0.1188], ["C", "4e", 0.2302, 0.2408, 0.483], ["C", "4e", 0.3239, 0.6474, 0.1734], ["C", "4e", 0.3513, 0.199, 0.5358], ["C", "4e", 0.398, 0.0058, 0.6305], ["H", "4e", 0.1944, 0.1097, 0.9095], ["H", "4e", 0.3595, 0.7031, 0.7468], ["H", "4e", 0.4102, 0.1834, 0.0022], ["H", "4e", 0.4927, 0.5271, 0.1696], ["Se", "4e", 0.0855, 0.7027, 0.6544]], "relaxed_in": "r²SCAN+rVV10", "starting_structure": "a measured one from the Crystallography Open Database"}, "ground_state": {"method": "r²SCAN+rVV10", "program": "dft", "energy_above_hull_meV_per_atom": 206, "magnetic_order": "none"}, "notes_on_the_results": {"notes": ["The remaining notes are on the crystal's structure and ground state.", "Its volume ends 6% smaller than in the measured structure from which it began. The calculation leaves out thermal and zero-point expansion."]}, "run_times": {"this_property": ["r²SCAN+rVV10 single point with electric field gradients (48 atoms, 80 k-points): 15 s on 16 vCPUs (AMD EPYC)."]}}